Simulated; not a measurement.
{"formula": "BaMgO2", "space_group": "P4/nmm", "property": "point defect", "of": {"defect": "interstitial O"}, "method": {"name": "HSE06 supercell at one k-point, with the atoms held where r²SCAN left them after a search in PBEsol, and corrected for its size", "program": "VASP 6.6.1, with our DFT code for the band gap and the permittivities, and pydefect 0.10.1 for the correction"}, "notes": ["Charges from 0 to −2 were calculated, in a supercell of 64 atoms whose images lie 11.1 Å apart. There, at one mean-value k-point, away from Γ, VASP relaxed nine defect structures with PBEsol, and then, with r²SCAN, the best at each charge that the defect held. A relaxation stops, often at its first step in the second functional, once it is predicted to gain under 4 meV more in the first or 8 meV in the second, and that gain is counted. One that runs out of steps may have up to 50 meV left. The size correction (after Kumagai and Oba) uses a static permittivity of 19.3 to 19.4 by axis.", "Only its likeliest places were calculated, so a lower one may have been missed. Only the nearest neighbours are listed, so longer bonds may be left out.", "The remaining notes are on the crystal's structure and ground state.", "The gap in r²SCAN is typically 20 to 30% too narrow, by our tests."], "caution": "Some of these results are doubtful; see the notes after them.", "values": {"host_band_gap_eV": 4.19, "stable_charges": [0, -2], "further_charges_may_be_stable": true, "transition_levels": [{"charges": "0/-2", "above_valence_band_eV": 2.58, "below_conduction_band_eV": 1.61}]}, "structure": {"origin_choice": 2, "cell": {"a": 3.935, "c": 7.799}, "sites": [["Ba", "2c", 0.25, 0.25, 0.3227], ["Mg", "2c", 0.25, 0.25, 0.921], ["O", "2a", 0.75, 0.25, 0], ["O", "2c", 0.25, 0.25, 0.6609]], "relaxed_in": "r²SCAN", "starting_structure": "a calculated one from the Alexandria database"}, "ground_state": {"method": "r²SCAN", "program": "our DFT code", "energy_above_hull_meV_per_atom": 35, "magnetic_order": "none"}, "notes_on_the_results": {"notes": ["VASP then ran HSE06 on three of the defect's structures and on the perfect cell, with the atoms held. Those are the states that were stable in r²SCAN or might become so, and the hybrid hasn't tested any other charge. The valence-band top is the perfect cell's highest level, moved by r²SCAN's step from its k-point to the true top, and the gap of 4.2 eV is HSE06's by our DFT code.", "As the Fermi level rises through the gap, the defect's charge goes from 0 to −2. (0/−2) lies 2.58 eV above the valence-band top and 1.61 eV below the conduction-band bottom. It takes more than one electron at once, but there the charge −1 lies 0.03 eV higher, so near that a negative U isn't shown. No positive state was found to be stable in the gap.", "Counting from the valence-band top, the study from r²SCAN's energies, in the same gap, has (0/−1) at 2.45 eV; (−1/−2) at 2.67 eV.", "At a charge of −2, it has 2 Mg at 1.98 Å and 2 Ba at 2.43 Å, and one O atom has moved 1.2 Å away from it. At a charge of 0, it has 1 O at 1.50 Å, and one O atom has moved 0.7 Å away from it.", "At a charge of 0, HSE06 leaves a force of 0.8 eV/Å, net of any in the perfect cell, on an atom, so that state might gain up to some tenths of an eV by relaxing.", "No run was made at a positive charge, since the search stops where PBEsol shows no level of the defect's own for more holes, so such a state isn't ruled out.", "HSE06 often makes so wide a gap too narrow, by a few tenths of an eV or, in the widest, by over 2 eV, so levels may lie further from one edge or both than is given, and one just inside the true gap may be missed."], "on_the_method": {"known_error": "This sort of defect wasn't checked systematically, but donors' levels deeper than 0.1 eV were 0.3 eV from measured ones on average, and anion vacancies' 0.5 eV."}}, "run_times": {"this_property": ["Our DFT code, r²SCAN single point (8 atoms, 64 k-points): 3 s on 4 vCPUs (AMD EPYC).", "Our DFT code, HSE06 single point with band energies (8 atoms, 75 k-points, bands at 3 k-points): 34 s on 16 vCPUs (Intel Xeon).", "Our DFT code, r²SCAN single point with band energies (8 atoms, 144 k-points, bands at 4 k-points): 4 s on 4 vCPUs (AMD EPYC).", "Our DFT code, r²SCAN DFPT Γ-point phonons, permittivity and Born charges with their ground state (8 atoms, 64 k-points, further k-points of its own for the field's response): 36 s on 4 vCPUs (AMD EPYC).", "pydefect, finite-size charge corrections, 8 runs: 2 s each on 4 vCPUs, summing to 16 s.", "Its runs, timed or not, include those on the perfect crystal, and the semilocal search for the defect's structures."]}}